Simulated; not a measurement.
{"formula": "LiAlO2", "space_group": "R-3m", "property": "Bader charges", "method": {"name": "r²SCAN, with Bader's analysis of the density", "program": "our DFT code", "known_error": "In our tests on over 100 crystals, our DFT code's and VASP's mean charges of an element differed by 0.01 e in the median, and by about 0.3 e at most, in perchlorates, where our DFT code's match a calculation with all the electrons."}, "notes": ["A Bader charge is not an oxidation state: in a salt it's usually smaller, and in an alloy it also counts how the atoms share the space.", "Our own script averages the atoms' charges, and gives any maximum of the density on a bond between two like atoms of a non-metal or metalloid to those atoms.", "The remaining notes are on the crystal's structure and ground state.", "The measured crystal that matches it was made under high pressure, and may be only metastable at normal pressure.", "The gap in r²SCAN is typically 20 to 30% too narrow, by our tests."], "structure": {"cell": {"a": 2.797, "c": 14.162}, "sites": [["Li", "3a", 0, 0, 0], ["Al", "3b", 0, 0, 0.5], ["O", "6c", 0, 0, 0.2385]], "relaxed_in": "r²SCAN", "starting_structure": "a measured one from the Crystallography Open Database"}, "values": {"mean_charges_e": {"Li": 0.9, "Al": 2.58, "O": -1.74}, "mean_basin_volumes_Å3": {"Li": 2.8, "Al": 3.1, "O": 13.0}}, "ground_state": {"method": "r²SCAN", "program": "our DFT code", "energy_above_hull_meV_per_atom": 0, "magnetic_order": "none"}, "run_times": {"this_property": ["Our DFT code, r²SCAN single point with Bader charges (4 atoms, 1,323 k-points): 3 s on 4 vCPUs (AMD EPYC)."]}}